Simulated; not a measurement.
{"formula": "K2PbBe2F8", "space_group": "R-3m", "property": "electric field gradients and quadrupole couplings", "method": {"name": "r²SCAN", "program": "dft", "known_error": "In our tests on 74 crystals, 83 quadrupole couplings of various elements lay typically 10% from the measured ones, and within 25% four times in five, though small ones can be far off."}, "notes": ["The gradients are for atoms at rest. Vzz is the tensor's principal value of largest size. A coupling is the size of eQVzz/h, for the isotope's tabulated quadrupole moment Q (Stone, IAEA, INDC(NDS)-0833, 2021). A site's number counts its element's sites in the structure's order.", "Spin–orbit coupling is left out, which can move the gradients at and beside Pb. In our tests it moved some heavy elements' by next to nothing, and Bi's in Bi₂Se₃ by over half.", "We haven't compared a gradient at Pb with measurement, so the known error doesn't cover it.", "The remaining notes are on the crystal's structure and ground state.", "Without spin–orbit coupling, the gap in r²SCAN of a halide of Tl or Pb is typically about 10% too narrow.", "With spin–orbit coupling a gap in r²SCAN is usually too narrow, so it needn't be nearer the real one than the gap without."], "values": {"sites": {"K": {"Vzz_1e21_V_per_m2": -1.51, "asymmetry": 0.0, "Vzz_axis": "along c (towards a neighbouring F)", "isotope": "39K", "quadrupole_coupling_size_MHz": 2.2, "highest_NQR_line_MHz": 1.1}, "Pb": {"Vzz_1e21_V_per_m2": -17.4, "asymmetry": 0.0}, "Be": {"Vzz_1e21_V_per_m2": -0.072, "asymmetry": 0.0, "isotope": "9Be", "quadrupole_coupling_size_MHz": 0.091, "highest_NQR_line_MHz": 0.046}, "F1": {"Vzz_1e21_V_per_m2": 4.24, "asymmetry": 0.0}, "F2": {"Vzz_1e21_V_per_m2": 4.3, "asymmetry": 0.57}}}, "structure": {"cell": {"a": 5.401, "c": 20.465}, "sites": [["K", "6c", 0, 0, 0.2025], ["Pb", "3a", 0, 0, 0], ["Be", "6c", 0, 0, 0.403], ["F", "6c", 0, 0, 0.3279], ["F", "18h", 0.1566, 0.8434, 0.5717]], "relaxed_in": "r²SCAN", "starting_structure": "a measured one from the Crystallography Open Database"}, "ground_state": {"method": "r²SCAN", "program": "dft", "energy_above_hull_meV_per_atom": 0, "magnetic_order": "none"}, "run_times": {"this_property": ["r²SCAN single point with electric field gradients (13 atoms, 245 k-points): 8 s on 4 vCPUs (AMD EPYC)."]}}